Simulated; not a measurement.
{"formula": "SiC", "space_group": "R3m", "property": "self-trapping of a carrier as a small polaron", "of": {"carrier": "electron"}, "method": {"name": "r²SCAN supercell at one k-point, searched from several distortions in PBEsol, with the carrier's self-interaction avoided by taking its energy from an orbital of the distorted, neutral cell and its forces from a run with a twentieth of it", "program": "VASP 6.6.1, with our DFT code for the permittivities", "known_error": "In 34 cases in oxides and halides, of which only three were free holes, it agreed with measurement on whether a carrier traps itself."}, "notes": ["Only a few of the crystal's bonds and sites were distorted, so a trap elsewhere isn't ruled out.", "The remaining notes are on the crystal's structure and ground state.", "The gap in r²SCAN is typically 20 to 30% too narrow, by our tests."], "caution": "Some of these results are doubtful; see the notes after them.", "values": {"trapping_energy_eV": 0.0}, "structure": {"cell": {"a": 3.078, "c": 37.775}, "sites": [["Si", "3a", 0, 0, 0], ["Si", "3a", 0, 0, 0.1334], ["Si", "3a", 0, 0, 0.2668], ["Si", "3a", 0, 0, 0.5334], ["Si", "3a", 0, 0, 0.7334], ["C", "3a", 0, 0, 0.05], ["C", "3a", 0, 0, 0.1833], ["C", "3a", 0, 0, 0.3167], ["C", "3a", 0, 0, 0.5835], ["C", "3a", 0, 0, 0.7835]], "relaxed_in": "r²SCAN", "starting_structure": "a calculated one from the Materials Project"}, "ground_state": {"method": "r²SCAN", "program": "our DFT code", "energy_above_hull_meV_per_atom": 0, "magnetic_order": "none"}, "notes_on_the_results": {"notes": ["The supercell has 120 atoms, and its images lie 10.7 Å apart. In that cell, at one mean-value k-point, away from Γ, VASP relaxed four starting distortions with PBEsol, in which none bound the electron, and then the likeliest of them with r²SCAN. In r²SCAN, at that k-point, the undistorted cell's lowest empty orbital is 60% on Si and 40% on C, counting only what lies within spheres about the atoms, which would miss much of it if it is s-like.", "No self-trapped electron was found. From the likeliest starting structure it spread too far to count as localised in both functionals, even when the forces that it exerts on the atoms were artificially increased. So the trapping energy is given as 0. A large polaron, wider than the cell, isn't ruled out.", "A starting distortion around a single atom was calculated for Si, and for no other element. A lower state may have been missed, since the starting structures covered three of the five sites of Si.", "The remaining notes are on the crystal's structure and ground state.", "Another structure of this formula is level with the crystal within the error of its estimate. The estimate rests on a stored DFT result in VASP's r²SCAN, shifted by a fit to the scale of our DFT code's r²SCAN. Only the shift depends on a structure that a learned potential relaxed."]}, "run_times": {"this_property": ["Our DFT code, r²SCAN single point (10 atoms, 121 k-points): 5 s on 4 vCPUs (AMD EPYC).", "Our DFT code, r²SCAN DFPT Γ-point phonons, permittivity and Born charges with their ground state (10 atoms, 121 k-points, 256-point k-mesh for the density and further k-points of its own for the field's response): 18 s on 16 vCPUs (AMD EPYC)."]}}